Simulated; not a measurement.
{"material": "Ru(0001) on Ga₂O₃(100) (β-gallia structure)", "family": "metal films on oxides and halides", "design": {"metal": "Ru(0001)", "substrate": "Ga2O3(100)"}, "interface": "Ru(0001) on Ga₂O₃(100) (β-gallia structure)", "metal_structure": "hcp", "model": "A clean film on a clean face, at 0 K. It is strained to a common cell with at least six of its atoms to a layer, and never to a smaller one or a multiple of that, even where the two lattices match, so it usually meets the face at many different sites. The work of adhesion is the work to part them, or twice the metal's surface energy if that is less. The contact angle follows from it by the Young–Dupré equation.", "method": "r²SCAN+rVV10 with PAW at 450 eV, in the DFT code. The learned potential PET-MAD searched for the face's reconstruction and the film's placing, and DFT relaxed the lowest that it found, with the ceramic's lower half held and the film's outer layers rigid. There is no dipole correction. Each material's crystal and surface energy, and an insulator's band edges, were calculated once beforehand, and aren't among this design's timed runs.", "check_against_measurements": {"summary": "The work of adhesion was compared with published wetting, mostly read at second hand (Harding 1970, Ogino 1973, Li 1992, Gladkikh 2015, and others). Nearly all is of liquid drops, whose works were divided by 0.78, the median ratio of the liquids' measured tensions to the calculated surface energies. On 46 pairs, changes were 0.73 J/m² off, against 0.84 for predicting none, but changes of substrate alone were no better than predicting none, and Fe, Co and Ni on silica came out about 1 J/m² too low. So the least change is supported only for a change of metal. A single contact angle, fitted to all pairs, does better, at 0.60. Pairs that reacted in the laboratory were left out, though some are allowed here, such as Ti on MgO. The angle was not scored, and the height and the barrier are unchecked. Three pairs that were found later, on Y₂O₃ and BaTiO₃, were missed by 0.4 to 0.6 J/m², and leave those figures nearly as they are. Only 16 of the listed crystals were compared, so the rest are unchecked, as are films of Sb, Bi and compounds.", "properties": {"work of adhesion": {"bar": "missed, with an error in a change of 0.73 J/m² where at most 0.45 was allowed, and 73% of signs right where 80% were needed", "least_change_taken_as_resolved": "0.8 J/m²"}}, "failed": {"a work of adhesion's change between two substrates": "an error in a change of 0.68 J/m², against a bar of 0.45 and 0.60 for predicting no change"}}, "known_limit": "The work to part is the strained film's, while the metal's surface energy is the unstrained one. The contact angle, the cap on the work of adhesion and any interface energy therefore mix the two, and may be biased where the strain changes the film's area by over 5%, as it does in this cell. The size of that bias wasn't calculated.", "warnings": ["A barrier below about 1 eV may be no barrier at all, since r²SCAN's Fermi level stops near its own conduction edge, which lies up to 0.8 eV below HSE06's."], "work_of_adhesion_J_per_m2": 1.0, "work_to_part_J_per_m2": 1.0, "work_to_part_before_sides_relax_J_per_m2": 1.38, "work_to_part_by_PET_MAD_J_per_m2": 0.45, "contact_angle_degrees": 134, "metal_surface_energy_J_per_m2": 3.24, "ceramic_surface_energy_mean_of_both_faces_J_per_m2": 0.88, "first_layer_above_highest_ceramic_atom_angstrom": 2.33, "first_layer_to_nearest_ceramic_atom": {"Ru–O": {"least_angstrom": 2.35, "mean_angstrom": 2.65}, "Ru–Ga": {"least_angstrom": 2.52, "mean_angstrom": 3.07}}, "area_angstrom2": 105.4, "film_principal_strains": [-0.0021, -0.0674], "angle_as_laid_between_film_shortest_in_plane_bond_and_face_shortest_repeat_degrees": 28.6, "k_mesh": [3, 2, 1], "electron_barrier_with_HSE06_edges_eV": 0.61, "ceramic_HSE06_gap_on_its_mesh_eV": 4.26, "barrier_range_over_the_middle_atoms_eV": 0.58, "barrier_definition": "The bulk's HSE06 conduction edge, lined up on the electrostatic potential at the slab's middle atoms, less the slab's r²SCAN+rVV10 Fermi level. The range is the span of those atoms' line-ups. That span is between single sites of a thin, relaxed slab, and isn't the mean's error. In 101 test designs the innermost atoms alone moved the mean by at most about 0.25 eV.", "bulk_HSE06_and_r2SCAN_edges_seconds_on_16_CPUs": 66, "structure_relaxed_by_PET_MAD": {"cell_angstrom": [[-9.097, 0.0, 0.0], [-3.032, -11.588, 0.0], [0.0, 0.0, 29.881]], "elements": ["O", "O", "O", "O", "O", "O", "O", "O", "O", "O", "O", "O", "Ga", "Ga", "Ga", "Ga", "Ga", "Ga", "Ga", "Ga", "Ga", "Ga", "Ga", "Ga", "O", "O", "O", "O", "O", "O", "O", "O", "O", "O", "O", "O", "Ga", "Ga", "Ga", "Ga", "Ga", "Ga", "Ga", "Ga", "Ga", "Ga", "Ga", "Ga", "O", "O", "O", "O", "O", "O", "O", "O", "O", "O", "O", "O", "O", "O", "O", "O", "O", "O", "O", "O", "O", "O", "O", "O", "Ga", "Ga", "Ga", "Ga", "Ga", "Ga", "Ga", "Ga", "Ga", "Ga", "Ga", "Ga", "O", "O", "O", "O", "O", "O", "O", "O", "O", "O", "O", "O", "Ga", "Ga", "Ga", "Ga", "Ga", "Ga", "Ga", "Ga", "Ga", "Ga", "Ga", "Ga", "O", "O", "O", "O", "O", "O", "O", "O", "O", "O", "O", "O", "Ru", "Ru", "Ru", "Ru", "Ru", "Ru", "Ru", "Ru", "Ru", "Ru", "Ru", "Ru", "Ru", "Ru", "Ru", "Ru", "Ru", "Ru", "Ru", "Ru", "Ru", "Ru", "Ru", "Ru", "Ru", "Ru", "Ru", "Ru", "Ru", "Ru", "Ru", "Ru", "Ru", "Ru", "Ru", "Ru", "Ru", "Ru", "Ru", "Ru", "Ru", "Ru", "Ru", "Ru", "Ru", "Ru", "Ru", "Ru", "Ru", "Ru", "Ru", "Ru", "Ru", "Ru", "Ru", "Ru", "Ru", "Ru", "Ru", "Ru", "Ru", "Ru", "Ru", "Ru", "Ru", "Ru", "Ru", "Ru", "Ru", "Ru", "Ru", "Ru"], "positions_angstrom": [[-9.098, -0.172, 5.5], [-6.066, -0.172, 5.5], [-9.098, -5.966, 5.5], [-3.034, -0.172, 5.5], [-6.066, -5.966, 5.5], [-3.034, -5.966, 5.5], [-9.095, -2.681, 5.521], [-6.063, -2.681, 5.521], [-9.095, -8.475, 5.521], [-3.031, -2.681, 5.521], [-6.063, -8.475, 5.521], [-3.031, -8.475, 5.521], [-7.582, -1.424, 5.765], [-4.549, -1.424, 5.765], [-7.582, -7.218, 5.765], [-1.517, -1.424, 5.765], [-4.549, -7.218, 5.765], [-10.614, -7.218, 5.765], [-9.096, -4.329, 6.404], [-6.063, -4.329, 6.404], [-9.096, -10.123, 6.404], [-3.031, -4.329, 6.404], [-6.063, -10.123, 6.404], [-3.031, -10.123, 6.404], [-7.58, -4.338, 7.475], [-4.548, -4.338, 7.475], [-7.58, -10.132, 7.475], [-1.515, -4.338, 7.475], [-4.548, -10.132, 7.475], [-10.612, -10.132, 7.475], [-7.58, -1.391, 7.658], [-4.548, -1.391, 7.658], [-7.58, -7.186, 7.658], [-1.515, -1.391, 7.658], [-4.548, -7.186, 7.658], [-10.612, -7.186, 7.658], [-9.096, -1.428, 8.669], [-6.064, -1.428, 8.669], [-9.096, -7.222, 8.669], [-3.032, -1.428, 8.669], [-6.064, -7.222, 8.669], [-3.032, -7.222, 8.669], [-7.581, -4.239, 9.451], [-4.548, -4.239, 9.451], [-7.581, -10.033, 9.451], [-1.516, -4.239, 9.451], [-4.548, -10.033, 9.451], [-10.613, -10.033, 9.451], [-9.097, -3.031, 9.529], [-6.064, -3.031, 9.529], [-9.097, -8.825, 9.529], [-3.032, -3.031, 9.529], [-6.064, -8.825, 9.529], [-3.032, -8.825, 9.529], [-9.097, -5.636, 9.618], [-6.064, -5.636, 9.618], [-9.097, -11.43, 9.618], [-3.032, -5.636, 9.618], [-6.064, -11.43, 9.618], [-3.032, -11.43, 9.618], [-7.58, -4.48, 11.471], [-4.543, -4.462, 11.494], [-7.564, -10.264, 11.493], [-1.536, -4.456, 11.488], [-4.556, -10.254, 11.498], [-10.613, -10.263, 11.468], [-7.588, -1.277, 11.541], [-4.545, -1.276, 11.603], [-7.563, -7.079, 11.576], [-1.535, -1.266, 11.589], [-4.549, -7.072, 11.585], [-10.616, -7.056, 11.549], [-9.102, -0.063, 11.599], [-6.07, -0.071, 11.596], [-9.093, -5.864, 11.588], [-3.038, -0.053, 11.618], [-6.06, -5.858, 11.602], [-3.037, -5.85, 11.605], [-7.596, -2.882, 12.4], [-4.544, -2.885, 12.471], [-7.54, -8.681, 12.452], [-1.56, -2.874, 12.45], [-4.553, -8.672, 12.467], [-10.602, -8.668, 12.397], [-9.113, -2.911, 13.461], [-6.092, -2.943, 13.478], [-9.086, -8.682, 13.459], [-3.046, -2.868, 13.591], [-6.052, -8.733, 13.585], [-3.007, -8.665, 13.481], [-9.098, -5.746, 13.536], [-6.061, -5.803, 13.576], [-9.122, -11.541, 13.55], [-3.039, -5.699, 13.581], [-6.066, -11.546, 13.621], [-3.017, -11.535, 13.556], [-7.592, -5.833, 14.564], [-4.552, -5.778, 14.613], [-7.618, -11.58, 14.589], [-1.506, -5.703, 14.57], [-4.52, -11.559, 14.6], [-10.616, -11.559, 14.602], [-9.094, -2.885, 15.368], [-6.123, -2.918, 15.393], [-9.099, -8.663, 15.367], [-3.068, -2.839, 15.539], [-6.036, -8.716, 15.536], [-2.977, -8.632, 15.393], [-7.599, -1.631, 15.481], [-4.702, -1.551, 15.58], [-7.619, -7.414, 15.56], [-1.417, -1.519, 15.614], [-4.489, -7.376, 15.564], [-10.556, -7.274, 15.548], [-7.638, -4.276, 15.572], [-4.635, -4.205, 15.605], [-7.694, -10.039, 15.622], [-1.473, -4.136, 15.59], [-4.396, -10.021, 15.626], [-10.588, -9.913, 15.52], [-0.904, -1.285, 17.887], [-3.221, -2.579, 18.056], [-3.391, -5.142, 18.024], [-3.585, -7.694, 17.931], [-3.768, -10.286, 17.894], [-5.356, -1.254, 17.895], [-5.533, -3.86, 17.935], [-5.741, -6.427, 18.024], [-5.928, -9.011, 18.057], [-3.067, -0.001, 18.047], [-7.77, -2.519, 17.907], [-7.895, -5.079, 17.871], [-8.046, -7.647, 17.86], [-8.216, -10.265, 17.876], [-1.068, -3.895, 17.88], [-10.33, -6.485, 17.874], [-10.506, -9.064, 17.898], [-7.62, -0.002, 17.957], [-1.528, 0.051, 20.061], [-3.913, -1.234, 20.116], [-4.069, -3.811, 20.124], [-4.231, -6.383, 20.116], [-4.386, -8.96, 20.082], [-6.081, 0.063, 20.01], [-6.246, -2.516, 20.021], [-6.438, -5.09, 20.051], [-6.61, -7.674, 20.096], [-6.787, -10.258, 20.109], [-8.457, -1.246, 20.024], [-8.617, -3.811, 19.983], [-8.78, -6.377, 19.968], [-8.945, -8.948, 19.986], [-1.691, -2.533, 20.054], [-1.865, -5.12, 20.037], [-2.051, -7.696, 19.992], [-11.323, -10.266, 20.035], [-0.857, -1.268, 22.253], [-3.216, -2.556, 22.253], [-3.384, -5.131, 22.253], [-3.552, -7.706, 22.253], [-3.721, -10.281, 22.253], [-5.406, -1.268, 22.253], [-5.574, -3.843, 22.253], [-5.742, -6.418, 22.253], [-5.911, -8.994, 22.253], [-3.047, 0.02, 22.253], [-7.764, -2.556, 22.253], [-7.932, -5.131, 22.253], [-8.101, -7.706, 22.253], [-8.269, -10.281, 22.253], [-1.026, -3.843, 22.253], [-10.291, -6.418, 22.253], [-10.459, -8.994, 22.253], [-7.596, 0.02, 22.253], [-1.531, 0.019, 24.381], [-3.889, -1.268, 24.381], [-4.058, -3.843, 24.381], [-4.226, -6.419, 24.381], [-4.395, -8.994, 24.381], [-6.079, 0.019, 24.381], [-6.248, -2.556, 24.381], [-6.416, -5.131, 24.381], [-6.585, -7.706, 24.381], [-6.753, -10.281, 24.381], [-8.438, -1.268, 24.381], [-8.606, -3.843, 24.381], [-8.775, -6.419, 24.381], [-8.943, -8.994, 24.381], [-1.7, -2.556, 24.381], [-1.868, -5.131, 24.381], [-2.036, -7.706, 24.381], [-11.302, -10.281, 24.381]]}, "structure_relaxed_by_DFT": {"cell_angstrom": [[-9.097, 0.0, 0.0], [-3.032, -11.588, 0.0], [0.0, 0.0, 29.881]], "elements": ["O", "O", "O", "O", "O", "O", "O", "O", "O", "O", "O", "O", "Ga", "Ga", "Ga", "Ga", "Ga", "Ga", "Ga", "Ga", "Ga", "Ga", "Ga", "Ga", "O", "O", "O", "O", "O", "O", "O", "O", "O", "O", "O", "O", "Ga", "Ga", "Ga", "Ga", "Ga", "Ga", "Ga", "Ga", "Ga", "Ga", "Ga", "Ga", "O", "O", "O", "O", "O", "O", "O", "O", "O", "O", "O", "O", "O", "O", "O", "O", "O", "O", "O", "O", "O", "O", "O", "O", "Ga", "Ga", "Ga", "Ga", "Ga", "Ga", "Ga", "Ga", "Ga", "Ga", "Ga", "Ga", "O", "O", "O", "O", "O", "O", "O", "O", "O", "O", "O", "O", "Ga", "Ga", "Ga", "Ga", "Ga", "Ga", "Ga", "Ga", "Ga", "Ga", "Ga", "Ga", "O", "O", "O", "O", "O", "O", "O", "O", "O", "O", "O", "O", "Ru", "Ru", "Ru", "Ru", "Ru", "Ru", "Ru", "Ru", "Ru", "Ru", "Ru", "Ru", "Ru", "Ru", "Ru", "Ru", "Ru", "Ru", "Ru", "Ru", "Ru", "Ru", "Ru", "Ru", "Ru", "Ru", "Ru", "Ru", "Ru", "Ru", "Ru", "Ru", "Ru", "Ru", "Ru", "Ru", "Ru", "Ru", "Ru", "Ru", "Ru", "Ru", "Ru", "Ru", "Ru", "Ru", "Ru", "Ru", "Ru", "Ru", "Ru", "Ru", "Ru", "Ru", "Ru", "Ru", "Ru", "Ru", "Ru", "Ru", "Ru", "Ru", "Ru", "Ru", "Ru", "Ru", "Ru", "Ru", "Ru", "Ru", "Ru", "Ru"], "positions_angstrom": [[-9.098, -0.172, 5.5], [-6.066, -0.172, 5.5], [-9.098, -5.966, 5.5], [-3.034, -0.172, 5.5], [-6.066, -5.966, 5.5], [-3.034, -5.966, 5.5], [-9.095, -2.681, 5.521], [-6.063, -2.681, 5.521], [-9.095, -8.475, 5.521], [-3.031, -2.681, 5.521], [-6.063, -8.475, 5.521], [-3.031, -8.475, 5.521], [-7.582, -1.424, 5.765], [-4.549, -1.424, 5.765], [-7.582, -7.218, 5.765], [-1.517, -1.424, 5.765], [-4.549, -7.218, 5.765], [-10.614, -7.218, 5.765], [-9.096, -4.329, 6.404], [-6.063, -4.329, 6.404], [-9.096, -10.123, 6.404], [-3.031, -4.329, 6.404], [-6.063, -10.123, 6.404], [-3.031, -10.123, 6.404], [-7.58, -4.338, 7.475], [-4.548, -4.338, 7.475], [-7.58, -10.132, 7.475], [-1.515, -4.338, 7.475], [-4.548, -10.132, 7.475], [-10.612, -10.132, 7.475], [-7.58, -1.391, 7.658], [-4.548, -1.391, 7.658], [-7.58, -7.186, 7.658], [-1.515, -1.391, 7.658], [-4.548, -7.186, 7.658], [-10.612, -7.186, 7.658], [-9.096, -1.428, 8.669], [-6.064, -1.428, 8.669], [-9.096, -7.222, 8.669], [-3.032, -1.428, 8.669], [-6.064, -7.222, 8.669], [-3.032, -7.222, 8.669], [-7.581, -4.239, 9.451], [-4.548, -4.239, 9.451], [-7.581, -10.033, 9.451], [-1.516, -4.239, 9.451], [-4.548, -10.033, 9.451], [-10.613, -10.033, 9.451], [-9.097, -3.031, 9.529], [-6.064, -3.031, 9.529], [-9.097, -8.825, 9.529], [-3.032, -3.031, 9.529], [-6.064, -8.825, 9.529], [-3.032, -8.825, 9.529], [-9.097, -5.636, 9.618], [-6.064, -5.636, 9.618], [-9.097, -11.43, 9.618], [-3.032, -5.636, 9.618], [-6.064, -11.43, 9.618], [-3.032, -11.43, 9.618], [-7.58, -4.478, 11.442], [-4.545, -4.46, 11.466], [-7.565, -10.261, 11.461], [-1.535, -4.454, 11.457], [-4.556, -10.25, 11.469], [-10.613, -10.261, 11.437], [-7.586, -1.284, 11.495], [-4.544, -1.285, 11.557], [-7.563, -7.086, 11.533], [-1.536, -1.275, 11.547], [-4.548, -7.078, 11.554], [-10.616, -7.062, 11.508], [-9.102, -0.072, 11.597], [-6.068, -0.077, 11.596], [-9.092, -5.871, 11.596], [-3.038, -0.059, 11.626], [-6.06, -5.864, 11.611], [-3.035, -5.856, 11.614], [-7.597, -2.879, 12.388], [-4.544, -2.881, 12.467], [-7.539, -8.677, 12.445], [-1.562, -2.874, 12.446], [-4.552, -8.67, 12.47], [-10.604, -8.666, 12.386], [-9.111, -2.906, 13.429], [-6.096, -2.939, 13.449], [-9.089, -8.678, 13.426], [-3.048, -2.867, 13.56], [-6.054, -8.73, 13.554], [-3.002, -8.657, 13.459], [-9.098, -5.749, 13.508], [-6.068, -5.798, 13.547], [-9.118, -11.54, 13.507], [-3.032, -5.701, 13.55], [-6.068, -11.549, 13.585], [-3.017, -11.535, 13.51], [-7.596, -5.818, 14.556], [-4.552, -5.773, 14.587], [-7.622, -11.575, 14.568], [-1.502, -5.716, 14.559], [-4.516, -11.56, 14.568], [-10.614, -11.555, 14.564], [-9.095, -2.876, 15.342], [-6.122, -2.904, 15.372], [-9.097, -8.664, 15.338], [-3.065, -2.846, 15.537], [-6.036, -8.71, 15.533], [-2.982, -8.644, 15.385], [-7.602, -1.612, 15.445], [-4.711, -1.544, 15.544], [-7.625, -7.402, 15.528], [-1.406, -1.52, 15.568], [-4.484, -7.364, 15.528], [-10.547, -7.283, 15.536], [-7.644, -4.258, 15.548], [-4.639, -4.204, 15.569], [-7.707, -10.034, 15.582], [-1.465, -4.146, 15.552], [-4.39, -10.02, 15.571], [-10.585, -9.926, 15.486], [-0.89, -1.285, 17.857], [-3.2, -2.559, 18.034], [-3.381, -5.119, 17.971], [-3.572, -7.689, 17.898], [-3.763, -10.283, 17.867], [-5.363, -1.265, 17.873], [-5.542, -3.871, 17.904], [-5.754, -6.44, 17.971], [-5.929, -9.009, 18.036], [-3.06, 0.01, 18.003], [-7.755, -2.518, 17.915], [-7.897, -5.074, 17.853], [-8.052, -7.647, 17.85], [-8.225, -10.263, 17.863], [-1.065, -3.886, 17.854], [-10.33, -6.48, 17.846], [-10.505, -9.052, 17.904], [-7.612, 0.004, 17.924], [-1.533, 0.048, 20.018], [-3.898, -1.233, 20.074], [-4.056, -3.803, 20.078], [-4.228, -6.38, 20.054], [-4.388, -8.956, 20.043], [-6.088, 0.057, 19.979], [-6.253, -2.527, 19.994], [-6.434, -5.099, 20.0], [-6.6, -7.677, 20.056], [-6.774, -10.253, 20.066], [-8.442, -1.234, 19.994], [-8.602, -3.804, 19.973], [-8.779, -6.367, 19.954], [-8.948, -8.949, 19.978], [-1.691, -2.531, 20.022], [-1.87, -5.122, 19.997], [-2.044, -7.689, 19.957], [-11.313, -10.262, 19.994], [-0.857, -1.267, 22.191], [-3.216, -2.555, 22.191], [-3.384, -5.13, 22.191], [-3.553, -7.705, 22.191], [-3.721, -10.28, 22.191], [-5.406, -1.267, 22.191], [-5.574, -3.842, 22.191], [-5.743, -6.418, 22.191], [-5.911, -8.993, 22.191], [-3.047, 0.02, 22.191], [-7.764, -2.555, 22.191], [-7.933, -5.13, 22.191], [-8.101, -7.705, 22.191], [-8.27, -10.28, 22.191], [-1.026, -3.842, 22.191], [-10.291, -6.418, 22.191], [-10.46, -8.993, 22.191], [-7.596, 0.02, 22.191], [-1.531, 0.02, 24.319], [-3.89, -1.267, 24.319], [-4.058, -3.842, 24.319], [-4.227, -6.418, 24.319], [-4.395, -8.993, 24.319], [-6.08, 0.02, 24.319], [-6.248, -2.555, 24.319], [-6.416, -5.13, 24.319], [-6.585, -7.705, 24.319], [-6.753, -10.28, 24.319], [-8.438, -1.267, 24.319], [-8.606, -3.842, 24.319], [-8.775, -6.418, 24.319], [-8.943, -8.993, 24.319], [-1.7, -2.555, 24.319], [-1.868, -5.13, 24.319], [-2.037, -7.705, 24.319], [-11.302, -10.28, 24.319]]}, "run_times": ["search of a film's placings with PET-MAD (192 atoms): 79 s on 16 vCPUs (AMD EPYC).", "r²SCAN+rVV10 relaxation of a slab, 5 runs (72 to 192 atoms): 40 to 527 s each on 16 vCPUs (AMD EPYC).", "r²SCAN+rVV10 levels of a slab (192 atoms): 128 s on 16 vCPUs (AMD EPYC)."]}